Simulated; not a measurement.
{"formula": "Cu2Hg0.5Mn0.5SiS4", "space_group": "Pmn2_1", "property": "random alloy", "of": {"alloy": "Cu2Hg1-xMnxSiS4", "x": 0.5}, "method": {"name": "r²SCAN on a special quasirandom cell of 128 atoms, at 0 K and without the entropy of mixing; the gap is HSE06's without spin–orbit coupling, from that cell's highest filled level to its lowest empty one", "program": "The DFT code, and icet 4.0 for the arrangement", "known_error": "In our tests on 44 magnetic insulators of 3d metals, HSE06 missed the measured gap, mostly an edge of absorption, by 0.7 eV on average, and was usually too wide."}, "notes": ["The gap is that of one small arrangement, whose outermost levels may lie on a few atoms, so it can differ in a larger cell.", "In our tests two codes' mixing energies differed by up to 1.3 meV per atom, which here would be 0.04 eV in the interaction parameter.", "Without a U, r²SCAN's gap in a compound with moments on an open d shell can be several times too narrow, or missing.", "r²SCAN can choose the wrong magnetic order for an end member, or give one to a crystal that really has none.", "Spin–orbit coupling is left out, which may narrow the gap.", "The distances are means over each shared site's 4 nearest atoms."], "values": {"band_gap_eV": 2.06, "mixing_energy_meV_per_atom": 1.6, "interaction_parameter_eV_per_shared_site": 0.052, "formation_energy_eV_per_atom": -0.603, "net_spin_moment_μB_per_atom": 0.0, "mean_sizes_of_spin_moments_in_atomic_spheres_μB": {"Mn": 4.19}, "density_g_per_cm3": 4.54, "volume_Å3_per_atom": 18.8, "volume_above_vegards_law_percent": 0.0, "mean_nearest_neighbour_distances_Å": {"Hg–S": 2.56, "Mn–S": 2.44}}, "structure": {"cell": {"a": 7.548, "b": 6.412, "c": 6.215}, "sites": [["Cu", "4b", 0.249, 0.1745, 0], [{"Hg": 0.5, "Mn": 0.5}, "2a", 0, 0.3462, 0.5021], ["Si", "2a", 0, 0.6784, 0.0075], ["S", "2a", 0, 0.3569, 0.1028], ["S", "2a", 0, 0.7012, 0.6632], ["S", "4b", 0.227, 0.8383, 0.1335]], "relaxed_in": "r²SCAN", "starting_structure": "one between the relaxed Cu2HgSiS4 and Cu2MnSiS4, both begun in the structure of Cu2HgSiS4, which is a calculated one from the Materials Project"}, "ground_state": {"method": "r²SCAN", "program": "dft", "energy_above_hull_meV_per_atom": 2}, "notes_on_the_results": {"notes": ["The cell's spins were started in the antiferromagnetic order that was found for Cu2MnSiS4. No other start was tried, so a lower state may exist, and a real alloy's spins may be disordered. The mixing energy is taken from each end member's own lowest state, which for Cu2HgSiS4 has no moments.", "The structure is the supercell's average, in Cu2HgSiS4's symmetry, and the atoms lie up to 0.10 Å from its sites. A learned potential took the relaxation's first steps, and DFT finished it.", "The formation energy is relative to fcc Cu, solid Hg, antiferromagnetic δ-Mn (lower in r²SCAN than its usual form), diamond Si and orthorhombic S₈."]}, "run_times": {"this_property": ["r²SCAN single point, 4 runs (16 atoms): from 17 s (36 k-points) to 40 s (192 k-points) on 4 vCPUs (AMD EPYC), summing to 1.8 min.", "r²SCAN relaxation (16 atoms, 72 k-points, 5 steps): 10 s on 16 vCPUs (AMD EPYC).", "r²SCAN single point with band energies (16 atoms, 72 k-points, bands at 95 k-points): 18 s on 16 vCPUs (AMD EPYC).", "r²SCAN single point with band energies (16 atoms, 72 k-points, bands at 4 k-points): 21 s on 4 vCPUs (AMD EPYC).", "r²SCAN+SOC single point with band energies (16 atoms, 36 k-points, bands at 12 k-points): 22 s on 16 vCPUs (AMD EPYC).", "The learned potential PET-OMat, first guess at the structure, which DFT may not use (16 atoms): 7 s on 4 vCPUs (Intel Xeon).", "r²SCAN single point, 12 runs (spin-polarised): from 17 s (16 atoms, 24 k-points, light settings) to 46 s (32 atoms, 12 k-points, light settings) on 4 vCPUs (Intel Xeon), summing to 6.3 min.", "r²SCAN single point, 6 runs (spin-polarised): from 10 s (32 atoms, 16 k-points, light settings) to 11 min (128 atoms, 18 k-points) on 16 vCPUs, summing to 12 min.", "r²SCAN relaxation, 3 runs (spin-polarised): from 11 s (16 atoms, 36 k-points, 5 steps) to 11 min (128 atoms, 12 k-points, 4 steps) on 16 vCPUs (Intel Xeon), summing to 11 min.", "r²SCAN single point with band energies, 4 runs (spin-polarised): from 91 s (32 atoms, 80 k-points, bands at 20 k-points) to 30 min (128 atoms, 18 k-points, bands at 70 k-points) on 16 vCPUs (Intel Xeon), summing to 47 min.", "The learned potential PET-OMat, relaxations of the shaken end members, with the choice of their supercell (128 atoms): 44 s on 4 vCPUs (Intel Xeon).", "icet and the learned potential PET-OMat, search for a special quasirandom structure, and its relaxation to start DFT from (128 atoms): 50 s on 4 vCPUs (AMD EPYC).", "HSE06 single point (128 atoms, 4 k-points, spin-polarised): 12 min on 32 vCPUs (Intel Xeon).", "Together these used 26 vCPU-hours.", "Of these, the runs added for a random alloy's supercell (methods run: r²SCAN, a learned potential, HSE06) used 26 vCPU-hours.", "A calculation may also rest on runs that weren't added for it.", "Its runs, timed or not, include those on its pure end members."]}}